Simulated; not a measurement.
{"formula": "CsGa2Bi2", "space_group": "I4/mmm", "property": "Bader charges", "method": {"name": "r²SCAN+rVV10, with Bader's analysis of the density", "program": "our DFT code", "known_error": "In our tests on over 100 crystals, our DFT code's and VASP's mean charges of an element differed by 0.01 e in the median, and by about 0.3 e at most, in perchlorates, where our DFT code's match a calculation with all the electrons."}, "notes": ["A Bader charge is not an oxidation state: in a salt it's usually smaller, and in an alloy it also counts how the atoms share the space.", "Our own script averages the atoms' charges, and gives any maximum of the density on a bond between two like atoms of a non-metal or metalloid to those atoms.", "Electrons between the atoms, as in an electride, count as an atom's unless the density has a maximum there.", "The values leave out spin–orbit coupling."], "values": {"mean_charges_e": {"Cs": 0.73, "Ga": 0.17, "Bi": -0.54}, "mean_basin_volumes_Å3": {"Cs": 40.1, "Ga": 22.9, "Bi": 42.4}}, "structure": {"cell": {"a": 4.721, "c": 15.303}, "sites": [["Cs", "2a", 0, 0, 0], ["Ga", "4d", 0, 0.5, 0.25], ["Bi", "4e", 0, 0, 0.3562]], "relaxed_in": "r²SCAN+rVV10", "starting_structure": "a calculated one from the Open Quantum Materials Database"}, "ground_state": {"method": "r²SCAN+rVV10", "program": "our DFT code", "energy_above_hull_meV_per_atom": 0, "magnetic_order": "none"}, "notes_on_the_results": {"notes": ["The remaining notes are on the crystal's structure and ground state.", "Spin–orbit coupling takes the ground state's density of states at the Fermi level from 0.13 to 0.17 per eV per atom."]}, "run_times": {"this_property": ["Our DFT code, r²SCAN+rVV10 single point with Bader charges (5 atoms, 512 k-points): 17 s on 4 vCPUs (Intel Xeon)."]}}